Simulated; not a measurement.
{"formula": "Ba2IrGa", "space_group": "R3m", "property": "orbital make-up of the electronic states", "method": {"name": "r²SCAN+rVV10, with Löwdin's projections of the states", "program": "our DFT code", "known_error": "In our tests on 61 crystals, our DFT code and VASP agreed within 0.05 eV on a centre and 1 point on a share nine times in ten, but another choice of orbitals often changes a share by 10 to 60% of itself, and typically moves a centre by 0.1 eV, or by 0.3 for an early metal's d and 0.7 for a metal's p."}, "notes": ["Our DFT code projects the states on free atoms' orbitals, made orthogonal by Löwdin's method, and our own script averages over energy, so counts and shares are approximate.", "A shell's centre is the mean energy of the middle 80% of its filled states, over all its element's atoms, and its marks are the means around their 10% and 90% points. Its count includes its share of the bonds, so a formally empty shell has one too.", "Energies are from the Fermi level, and states are counted down to −12 eV, or −17 for Ba 5p, Ga 4s and Ga 4p. A shell may have gaps between its marks, so its centre is a mean and needn't be a level. Weight in a distant band can pull a mark far out, and the centre too.", "Densities of states are of both spins, and are converged to about 5%, except beside narrow peaks and in dips. Those at the Fermi level are averaged over about 0.1 eV, so beside a steep edge they take in its tail.", "The rest of the states lies in shells that aren't named, such as most elements' outer s, or in no orbital, as between the atoms. Most metals' empty p shells aren't projected on, so their neighbours' counts and shares take in part of that weight.", "The empty d shell of Ba is projected on for the shares, and not for the counts.", "The d shell of Ba is wide enough to take in part of the neighbours' states, so its weight at the Fermi level can be too high.", "These states are calculated without spin–orbit coupling, which would split Ba 5p and Ir 5d."], "caution": "The crystal's structure or ground state is in some doubt; see the notes after the results.", "structure": {"cell": {"a": 4.382, "c": 26.139}, "sites": [["Ba", "3a", 0, 0, 0], ["Ba", "3a", 0, 0, 0.1659], ["Ir", "3a", 0, 0, 0.4161], ["Ga", "3a", 0, 0, 0.7497]], "relaxed_in": "r²SCAN+rVV10", "starting_structure": "a calculated one from the Open Quantum Materials Database"}, "values": {"filled_shells": {"Ba 5p": {"electrons_per_atom": 6.0, "centre_eV": -14.09, "lower_mark_eV": -14.4, "upper_mark_eV": -13.9}, "Ir 5d": {"electrons_per_atom": 8.4, "centre_eV": -2.32, "lower_mark_eV": -3.5, "upper_mark_eV": -1.4}, "Ga 4s": {"electrons_per_atom": 1.5, "centre_eV": -6.58, "lower_mark_eV": -8.0, "upper_mark_eV": -2.2}, "Ga 4p": {"electrons_per_atom": 2.5, "centre_eV": -2.66, "lower_mark_eV": -7.0, "upper_mark_eV": -0.4}}, "states_at_the_fermi_level_per_eV_per_atom": 0.92, "mean_states_per_eV_per_atom_in_ranges_from_the_fermi_level": {"−1.5 to 0 eV": 0.53, "−0.3 to 0 eV": 0.71, "0 to 0.3 eV": 1.04, "0 to 1.5 eV": 1.12}, "shares_at_the_fermi_level_percent": {"Ba 5d": 49, "Ga 4p": 17, "Ir 5d": 16, "Ga 4s": 2, "the rest": 15}, "states_at_the_fermi_level_per_eV_per_atom_of_its_element": {"Ba 5d": 0.9, "Ir 5d": 0.6, "Ga 4s": 0.078, "Ga 4p": 0.64}}, "ground_state": {"method": "r²SCAN+rVV10", "program": "our DFT code", "energy_above_hull_meV_per_atom": 0, "magnetic_order": "ferromagnetic", "kind_of_order_is_decided_in_this_method": false}, "notes_on_the_results": {"notes": ["Within 1.5 eV of the Fermi level the density of states, per eV and atom and averaged over about 0.1 eV, is highest (1.63) at +1.35 eV. Within 1.5 eV of the Fermi level it is lowest (0.25) at −0.75 eV.", "The remaining notes are on the crystal's structure and ground state.", "The magnetic order is undecided, since no order with opposed spins was tried. DFT often gives a metal weak moments that the real one lacks, so this one's may not be real.", "The moments vanish in a run with spin–orbit coupling, so the magnetic order that is given may exist only without it."]}, "run_times": {"this_property": ["Our DFT code, r²SCAN+rVV10 single point with density of states, 2 runs (4 atoms, 10×10×10 k-mesh, 18×18×18 k-mesh for the density of states, spin-polarised): 91 s to 3.9 min each on 16 vCPUs.", "Of these, the runs added for the analysis of the shells (methods run: r²SCAN+rVV10) used 24 vCPU-minutes.", "Of these, the runs added for the analysis of the Fermi level (methods run: r²SCAN+rVV10) used 62 vCPU-minutes.", "A calculation may also rest on runs that weren't added for it."]}}